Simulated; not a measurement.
{"series": "Rh(C2H5)(PF3)2*, on the clean faces of conductors", "what_changes": "the face", "about": "These values are gathered from the members' own records, and the series may have further members that aren't given here. A pair of members is compared in the methods that have both. The methods disagree on it if two put it in opposite orders, each by more than any stated margin, and it's otherwise too close to tell if one is within that margin. Signs are counted likewise. A percentage is null where the mean size is within the margin. Agreement between methods doesn't show that they're right.", "quantities": [{"quantity": "the energy of Rh(solid) + 2 CH4(g) + 6 HF(g) + 2 PH3(g) → Rh(C2H5)(PF3)2* + 7.5 H2(g), in eV", "methods_and_checks": ["Plane-wave PAW DFT. rev-vdW-DF2 made the structures and vibrations, from starts that learned potentials proposed, and r²SCAN+rVV10, optB88-vdW and RPBE are single points on those structures. optB88-vdW is close kin to rev-vdW-DF2, so their agreement shows little, and RPBE has no dispersion, so it binds large fragments too weakly. A star marks what is adsorbed. Each fragment is alone in its cell on a clean face, where a film that grows is crowded and rough. Energies are electronic, with no zero-point energy unless they say so. Against 9 binding energies of H, O and small molecules on Ru, Rh and Ir, derived from measurements, the mean absolute error was 0.33 eV (29% of the mean size) in rev-vdW-DF2, 0.49 (43%) in r²SCAN+rVV10, 0.33 (29%) in optB88-vdW and 0.29 (25%) in RPBE. In rev-vdW-DF2, all of them were too strong. RPBE's error is mostly that of NH₃ and two alkanes, which it binds too weakly or not at all. In rev-vdW-DF2, 7 differences between them of over 0.2 eV (0.61 on average) were 25% off, and 100% had the right sign. So rev-vdW-DF2 missed our pass mark (0.2 eV and 25%, with differences under 50% off and 85% right in sign). Trends between faces are barely tested. No measured case had a halogen, a precursor or a large ligand, or was on Mo or a compound. In all 26 whole reactions that were checked against tabulated enthalpies (of metal halides, carbonyls and RuO₄), all four methods put the way from the gaseous precursor to the film too far uphill, by a mean 1.6 to 1.9 eV a molecule (47% to 57% of the mean size). Their spread doesn't show this error, and how it's shared among the steps is unknown."], "members": [{"member": "Rh(111)", "note": "In DFT 1 of its 5 starts didn't stay whole, and the lowest of those became Rh(C2H5)(PF3)* + PF3*, so this minimum may be a high and short-lived one, whose energy is no guide to how strongly the face binds it.", "rev-vdW-DF2": -3.88, "r²SCAN+rVV10": -4.7, "optB88-vdW": -4.28, "RPBE": -1.26}, {"member": "RhAl(110)", "rev-vdW-DF2": -3.67, "r²SCAN+rVV10": -4.23, "optB88-vdW": -4.05, "RPBE": -1.19}], "agreement": {"margin": 0.05, "all methods but RPBE": {"on_each_member's_sign": {"agree": 2, "disagree": 0}, "on_each_pair's_order": {"agree": 1, "disagree": 0}}, "all methods": {"on_each_member's_sign": {"agree": 2, "disagree": 0}, "on_each_pair's_order": {"agree": 1, "disagree": 0}}, "r²SCAN+rVV10 against rev-vdW-DF2": {"on_each_member's_sign": {"agree": 2, "disagree": 0}, "on_each_pair's_order": {"agree": 1, "disagree": 0}, "mean_difference": -0.69, "mean_absolute_difference_as_percent_of_the_mean_size": 18.3, "mean_absolute_difference_in_changes_between_members_as_percent_of_their_mean_size": 123.8}, "optB88-vdW against rev-vdW-DF2": {"on_each_member's_sign": {"agree": 2, "disagree": 0}, "on_each_pair's_order": {"agree": 1, "disagree": 0}, "mean_difference": -0.39, "mean_absolute_difference_as_percent_of_the_mean_size": 10.3, "mean_absolute_difference_in_changes_between_members_as_percent_of_their_mean_size": 9.5}, "RPBE against rev-vdW-DF2": {"on_each_member's_sign": {"agree": 2, "disagree": 0}, "on_each_pair's_order": {"agree": 1, "disagree": 0}, "mean_difference": 2.55, "mean_absolute_difference_as_percent_of_the_mean_size": 67.5, "mean_absolute_difference_in_changes_between_members_as_percent_of_their_mean_size": 66.7}}}]}